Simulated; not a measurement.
{"formula": "SrZr(BO3)2", "space_group": "R-3", "property": "elastic stiffness", "method": {"name": "r²SCAN, from the stresses under strains of about 1% with the atoms relaxed, at 0 K", "program": "dft", "known_error": "In our tests of r²SCAN on semiconductors and insulators without moments, the bulk modulus was typically 6% from the measured one (167 crystals), and the shear modulus 4%, mostly too high (57)."}, "notes": ["The constants are the independent ones, in Voigt's notation, with x along a and y in the plane of a and b.", "The first three moduli are a polycrystal's, as Hill's means of Reuss's and Voigt's bounds, and they give the sound speeds and the Debye temperature. The hydrostatic bulk modulus is a single crystal's, in the limit of zero pressure. The minimum conductivity is Cahill's estimate of what vibrations alone would carry in the same solid fully disordered, at high temperature, and isn't the crystal's.", "An elastically stable crystal can still have unstable vibrations.", "The remaining notes are on the crystal's structure and ground state.", "The gap in r²SCAN is typically 20 to 30% too narrow, by our tests."], "caution": "Some of these results are doubtful; see the notes after them.", "values": {"bulk_modulus_GPa": 110, "shear_modulus_GPa": 48.4, "young_modulus_GPa": 127, "poisson_ratio": 0.31, "elastically_stable": true, "elastic_constants_GPa": {"C11": 243, "C12": 78.0, "C13": 76.4, "C33": 113, "C44": 36.7, "C14": 16.8, "C15": -13.9}, "density_g_per_cm3": 4.02, "hydrostatic_bulk_modulus_GPa": 102, "bulk_modulus_bounds_GPa": [102, 118], "shear_modulus_bounds_GPa": [41.0, 55.7], "universal_anisotropy_index": 2.0, "bulk_over_shear_modulus": 2.27, "young_moduli_along_x_y_z_GPa": [170, 170, 76.7], "linear_compressibilities_along_x_y_z_per_TPa": [1.49, 1.49, 6.83], "longitudinal_sound_speed_km_per_s": 6.59, "transverse_sound_speed_km_per_s": 3.47, "mean_sound_speed_km_per_s": 3.88, "debye_temperature_K": 501, "minimum_lattice_thermal_conductivity_W_per_m_K": 1.4}, "structure": {"cell": {"a": 5.049, "c": 16.655}, "sites": [["Sr", "3a", 0, 0, 0], ["Zr", "3b", 0, 0, 0.5], ["B", "6c", 0, 0, 0.2401], ["O", "18f", 0.0375, 0.4268, 0.908]], "relaxed_in": "r²SCAN", "starting_structure": "a calculated one, made by putting other elements into a structure from the Materials Project or the Crystallography Open Database and relaxing it with the learned potential PET-OMat"}, "ground_state": {"method": "r²SCAN", "program": "dft", "energy_above_hull_meV_per_atom": 0, "magnetic_order": "none"}, "notes_on_the_results": {"notes": ["The crystal is so anisotropic that its polycrystal's shear modulus, and what follows from that, is only a rough guide."]}, "run_times": {"this_property": ["r²SCAN relaxation in a fixed cell for the elastic constants, 5 runs (10 atoms, 196 k-points): from 4 s (1 step) to 53 s (5 steps) on 4 vCPUs, summing to 2.3 min."]}}